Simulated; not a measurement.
{"formula": "SbO(AsO4)", "space_group": "P2_12_12_1", "property": "point defect", "of": {"defect": "interstitial As"}, "method": {"name": "HSE06 supercell at one k-point, with the atoms held where r²SCAN left them after a search in PBEsol, and corrected for its size", "program": "VASP 6.6.1, with our DFT code for the band gap and the permittivities, and pydefect 0.10.1 for the correction", "known_error": "This sort of defect wasn't checked systematically, but donors' levels deeper than 0.1 eV were 0.3 eV from measured ones on average, and anion vacancies' 0.5 eV."}, "notes": ["Charges from +3 to +1 were calculated, in a supercell of 56 atoms whose images lie 9.8 Å apart. There, at one mean-value k-point, away from Γ, VASP relaxed twelve defect structures with PBEsol, and then, with r²SCAN, the best at each charge that the defect held. A relaxation stops, often at its first step in the second functional, once it is predicted to gain under 4 meV more in the first or 8 meV in the second, and that gain is counted. One that runs out of steps may have up to 50 meV left. The size correction (after Kumagai and Oba) uses a static permittivity of 6.5 to 8.4 by axis.", "VASP then ran HSE06 on three of the defect's structures and on the perfect cell, with the atoms held. Those are the states that were stable in r²SCAN or might become so, and the hybrid hasn't tested any other charge. The valence-band top is the perfect cell's highest level, moved by r²SCAN's step from its k-point to the true top, and the gap of 4.0 eV is HSE06's by our DFT code. These values leave out spin–orbit coupling, which hardly changes the ground state's gap.", "Only its likeliest places were calculated, so a lower one may have been missed. Only the nearest neighbours are listed, so longer bonds may be left out.", "The remaining notes are on the crystal's structure and ground state.", "The gap in r²SCAN is typically 20 to 30% too narrow, by our tests."], "caution": "Some of these results are doubtful; see the notes after them.", "values": {"host_band_gap_eV": 3.97, "stable_charges": null, "transition_levels": [{"charges": "+3/+1", "above_valence_band_eV": 2.05, "below_conduction_band_eV": 1.92}, {"charges": "+1/0", "above_valence_band_eV": null, "below_conduction_band_eV": null}]}, "structure": {"cell": {"a": 4.923, "b": 8.789, "c": 9.215}, "sites": [["Sb", "4a", 0.1171, 0.152, 0.3972], ["As", "4a", 0.1069, 0.5291, 0.7879], ["O", "4a", 0.0503, 0.5011, 0.9675], ["O", "4a", 0.0797, 0.8243, 0.0283], ["O", "4a", 0.1778, 0.6123, 0.2454], ["O", "4a", 0.1869, 0.0201, 0.8061], ["O", "4a", 0.2226, 0.706, 0.7494]], "relaxed_in": "r²SCAN", "starting_structure": "a calculated one from the Materials Project"}, "ground_state": {"method": "r²SCAN", "program": "our DFT code", "energy_above_hull_meV_per_atom": 0, "magnetic_order": "none"}, "notes_on_the_results": {"notes": ["The study in r²SCAN has these doubts. No charge more negative than +1 was calculated. The defect may rearrange again to take more carriers, so which of those are stable isn't known. The hybrid ran only on its structures, so a level beside a charge of 0 isn't settled here either.", "As the Fermi level rises through the gap, the defect's charge seems to go from +3 to +1, then 0. (+3/+1) lies 2.05 eV above the valence-band top and 1.92 eV below the conduction-band bottom. It takes more than one electron at once (negative U), and there the charge +2 lies 0.40 eV higher. (+1/0) is shallow: no supercell had that charge, and a hydrogen-like model with a calculated band mass of 0.42 free-electron masses binds it by roughly 0.11 eV. No negative state was found to be stable in the gap.", "Counting from the valence-band top, the study from r²SCAN's energies, in the same gap, has (+3/+1) at 2.03 eV; (+1/0) shallow, about 0.11 eV from the conduction-band bottom by a hydrogen-like model. Not all of that study's levels are settled.", "At a charge of +3, it has 4 O at 1.87 to 2.19 Å. At a charge of +1, it has 3 O at 1.75 to 2.04 Å, and 2 O atoms have moved 0.7 to 0.8 Å off their sites.", "At a charge of +3 and +1 at least one starting structure didn't settle, or rearranged the whole cell, and is left out. No run was made at a charge of 0, so a deeper state there isn't ruled out. No run was made at a negative charge, since the search stops where PBEsol shows no level of the defect's own for more electrons, so such a state isn't ruled out. The search stops at a charge of +3, though the defect has more electrons to lose. So a level may be missing where the Fermi level is low. No search was made for a distortion that traps its electron on the host's atoms, and one so light is taken to stay free.", "HSE06 often makes so wide a gap too narrow, by a few tenths of an eV or, in the widest, by over 2 eV, so levels may lie further from one edge or both than is given, and one just inside the true gap may be missed.", "The remaining notes are on the crystal's structure and ground state.", "Only estimates put some other structures of this formula higher, so one may still be lower. They rest partly on a stored DFT result in our DFT code's r²SCAN+rVV10, shifted by a fit to the scale of our DFT code's r²SCAN, and partly on a structure that a learned potential relaxed, and DFT didn't."]}, "run_times": {"this_property": ["Our DFT code, r²SCAN single point (28 atoms, 24 k-points): 16 s on 4 vCPUs (AMD EPYC).", "Our DFT code, HSE06 single point with band energies (28 atoms, 45 k-points, bands at 1 k-point): 3.5 min on 16 vCPUs (AMD EPYC).", "Our DFT code, r²SCAN single point with band energies (28 atoms, 54 k-points, bands at 4 k-points): 37 s on 4 vCPUs (AMD EPYC).", "Our DFT code, r²SCAN DFPT Γ-point phonons, permittivity and Born charges with their ground state (28 atoms, 54 k-points, further k-points of its own for the field's response): 2.5 min on 16 vCPUs (AMD EPYC).", "pydefect, finite-size charge corrections, 20 runs: 2 to 3 s each on 4 vCPUs (AMD EPYC), summing to 53 s.", "Its runs, timed or not, include those on the perfect crystal, and the semilocal search for the defect's structures."]}}